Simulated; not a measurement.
{"formula": "Hg2GaBr", "space_group": "P2_1/m", "property": "orbital make-up of the electronic states", "method": {"name": "r²SCAN+rVV10, with Löwdin's projections of the states", "program": "our DFT code", "known_error": "In our tests on 61 crystals, our DFT code and VASP agreed within 0.05 eV on a centre and 1 point on a share nine times in ten, but another choice of orbitals often changes a share by 10 to 60% of itself, and typically moves a centre by 0.1 eV, or by 0.3 for an early metal's d and 0.7 for a metal's p."}, "notes": ["Our DFT code projects the states on free atoms' orbitals, made orthogonal by Löwdin's method, and our own script averages over energy, so counts and shares are approximate.", "A shell's centre is the mean energy of the middle 80% of its filled states, over all its element's atoms, and its marks are the means around their 10% and 90% points. Its count includes its share of the bonds, so a formally empty shell has one too.", "Energies are from the Fermi level, and states are counted down to −17 eV. A shell may have gaps between its marks, so its centre is a mean and needn't be a level. Weight in a distant band can pull a mark far out, and the centre too.", "Densities of states are of both spins, and are converged to about 5%, except beside narrow peaks and in dips. Those at the Fermi level are averaged over about 0.1 eV, so beside a steep edge they take in its tail.", "These states are calculated without spin–orbit coupling, which would split Br 4p and Hg 5d."], "caution": "Some of these results are doubtful; see the notes after them.", "structure": {"cell": {"a": 4.489, "b": 4.189, "c": 11.394, "beta": 100.89}, "sites": [["Hg", "2e", 0.0682, 0.25, 0.12], ["Hg", "2e", 0.4289, 0.25, 0.8765], ["Ga", "2e", 0.6602, 0.25, 0.3512], ["Br", "2e", 0.798, 0.25, 0.602]], "relaxed_in": "r²SCAN+rVV10", "starting_structure": "a calculated one from the Alexandria database"}, "values": {"filled_shells": {"Hg 5d": {"electrons_per_atom": 10.0, "centre_eV": -7.14, "lower_mark_eV": -7.9, "upper_mark_eV": -6.5}, "Ga 4s": {"electrons_per_atom": 1.9, "centre_eV": -4.76, "lower_mark_eV": -7.6, "upper_mark_eV": -1.7}, "Ga 4p": {"electrons_per_atom": 1.3, "centre_eV": null, "lower_mark_eV": null, "upper_mark_eV": -2.2}, "Br 4p": {"electrons_per_atom": 5.3, "centre_eV": -3.98, "lower_mark_eV": -6.3, "upper_mark_eV": -2.2}}, "states_at_the_fermi_level_per_eV_per_atom": 0.13, "mean_states_per_eV_per_atom_in_ranges_from_the_fermi_level": {"−1.5 to 0 eV": 0.13, "−0.3 to 0 eV": 0.12, "0 to 0.3 eV": 0.13, "0 to 1.5 eV": 0.32}, "shares_at_the_fermi_level_percent": {"Ga 4p": 18, "Br 4p": 5, "Ga 4s": 2, "Hg 5d": 1, "the rest": 74}, "states_at_the_fermi_level_per_eV_per_atom_of_its_element": {"Hg 5d": 0.003, "Ga 4s": 0.011, "Ga 4p": 0.093, "Br 4p": 0.025}}, "ground_state": {"method": "r²SCAN+rVV10", "program": "our DFT code", "energy_above_hull_meV_per_atom": 82, "magnetic_order": "none"}, "notes_on_the_results": {"notes": ["Part of Ga 4p lies far down, among the s bands, which pull its lower mark down to −14.0 eV, and can pull its centre too, which comes out at −5.18 eV, so neither is given as a value.", "Within 1.5 eV of the Fermi level the density of states, per eV and atom and averaged over about 0.1 eV, is highest (0.52) at +1.20 eV. Within 1.5 eV of the Fermi level it is lowest (0.062) at −0.55 eV.", "The rest of the states lies in shells that aren't named, such as most elements' outer s, or in no orbital, as between the atoms. At the Fermi level it is so large that the named shells are a poor description. Most metals' empty p shells aren't projected on, so their neighbours' counts and shares take in part of that weight.", "The remaining notes are on the crystal's structure and ground state.", "The crystal's relaxation moved far from the starting structure."]}, "run_times": {"this_property": ["Our DFT code, r²SCAN+rVV10 single point with density of states (8 atoms, 288 k-points, 1,440-point k-mesh for the density of states): 51 s on 16 vCPUs (Intel Xeon)."]}}